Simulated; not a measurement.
{"formula": "Mg6In5Bi", "space_group": "Immm", "property": "Bader charges", "method": {"name": "r²SCAN, with Bader's analysis of the density", "program": "our DFT code", "known_error": "In our tests on over 100 crystals, our DFT code's and VASP's mean charges of an element differed by 0.01 e in the median, and by about 0.3 e at most, in perchlorates, where our DFT code's match a calculation with all the electrons."}, "notes": ["Sites are numbered by element in the order of the structure's list, and are given only where an element's atoms differ by 0.05 e or more.", "A Bader charge is not an oxidation state: in a salt it's usually smaller, and in an alloy it also counts how the atoms share the space.", "Our own script averages the atoms' charges, and gives any maximum of the density on a bond between two like atoms of a non-metal or metalloid to those atoms.", "Electrons between the atoms, as in an electride, count as an atom's unless the density has a maximum there.", "The values leave out spin–orbit coupling."], "structure": {"cell": {"a": 4.618, "b": 8.697, "c": 14.021}, "sites": [["Mg", "4g", 0, 0.246, 0], ["Mg", "8l", 0, 0.25, 0.3322], ["In", "2b", 0, 0.5, 0.5], ["In", "4i", 0, 0, 0.1642], ["In", "4j", 0.5, 0, 0.3241], ["Bi", "2c", 0.5, 0.5, 0]], "relaxed_in": "r²SCAN", "starting_structure": "a calculated one from the Alexandria database"}, "values": {"mean_charges_e": {"Mg": 1.41, "In": -1.37, "Bi": -1.63}, "charges_of_unlike_sites_e": {"In1": -1.42, "In2": -1.37, "In3": -1.33}, "mean_basin_volumes_Å3": {"Mg": 8.5, "In": 37.4, "Bi": 43.3}}, "ground_state": {"method": "r²SCAN", "program": "our DFT code", "energy_above_hull_meV_per_atom": 52, "magnetic_order": "none"}, "run_times": {"this_property": ["Our DFT code, r²SCAN single point with Bader charges (12 atoms, 324 k-points): 11 s on 16 vCPUs (AMD EPYC)."]}}